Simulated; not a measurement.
{"formula": "NaI3O8", "space_group": "P-4", "property": "band gap", "method": {"name": "HSE06, without phonons or spin–orbit coupling, but for the values that name the coupling", "program": "dft"}, "notes": ["The change that spin–orbit coupling makes to the gap is from HSE06 made self-consistent with it."], "structure": {"cell": {"a": 8.15, "c": 5.766}, "sites": [["Na", "1a", 0, 0, 0], ["Na", "1c", 0.5, 0.5, 0], ["I", "2g", 0, 0.5, 0.1059], ["I", "4h", 0.23, 0.2482, 0.613], ["O", "4h", 0.0133, 0.2257, 0.6583], ["O", "4h", 0.0891, 0.7343, 0.1412], ["O", "4h", 0.1675, 0.4472, 0.3017], ["O", "4h", 0.2682, 0.4272, 0.7873]], "relaxed_in": "r²SCAN", "starting_structure": "a calculated one from the Materials Project"}, "values": {"band_gap_eV": 4.65, "gap_type": "indirect", "valence_top_at": "R", "conduction_bottom_at": "M", "least_direct_gap_eV": 4.72, "least_direct_gap_at": "X", "band_gap_with_spin_orbit_eV": 4.57, "least_direct_gap_with_spin_orbit_eV": 4.62}, "ground_state": {"method": "r²SCAN", "program": "dft", "energy_above_hull_meV_per_atom": 0, "band_gap_eV": 3.74, "band_gap_with_spin_orbit_eV": 3.65, "magnetic_order": "none"}, "notes_on_the_results": {"on_the_method": {"known_error": "In our tests on crystals other than halides to which it gave 4 to 6 eV, HSE06 missed 14 measured band gaps by 0.4 eV on average, nearly always too narrow, and 28 edges of absorption by as much, either way."}}, "run_times": {"this_property": ["HSE06 single point with band energies, 2 runs (24 atoms, bands at 2 k-points): 17 s (8 k-points) and 82 s (16 k-points) on 16 vCPUs (AMD EPYC).", "HSE06+SOC single point with band energies (24 atoms, 8 k-points, bands at 2 k-points): 2.7 min on 32 vCPUs (Intel Xeon).", "Together these used 1.9 vCPU-hours."]}}